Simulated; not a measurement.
{"formula": "Sc6CuAu5", "space_group": "Cmmm", "property": "optical response and colour of a metal", "method": {"name": "r²SCAN", "program": "dft", "known_error": "In our tests on 21 metals, its reflectance near 633 nm missed the measured one by 4 percentage points in the median, but by 19 to 28 in copper, TiN and AuAl₂, and in an earlier test by 38 in VN."}, "notes": ["The spectrum is that of independent particles, without local fields or spin–orbit coupling. The free electrons' damping isn't calculated, but taken as 0.1 eV. The transitions between bands are smeared by 0.1 eV, and their lifetimes, which would smooth peaks and dips, are left out.", "A reflectance is a flat surface's at normal incidence, and the colour is that of its mirror reflection in daylight. They and ε are means over polarisations. The film is free-standing and has that mean ε, and the sunlight is AM1.5G. The sphere is far smaller than the wavelength, and a value for a range is a mean over photon energy. The dip is the lowest clear local minimum from 390 to 750 nm, and its place is only rough.", "r²SCAN puts the filled d bands of Au too high, so any transitions from them begin too low, in a true metal by some tenths of an eV.", "The lowest plasmon is taken as the first energy at which ε₁ rises through zero with an ε₂ under 2, or under 5 if that zero is sharp. The strongest peak of energy loss can lie far higher. Over 8 eV ε₁ often grazes zero, so the plasmon can be many eV wide, and another zero could have counted. Its energy hasn't been tested against measurement."], "values": {"unscreened_plasma_energy_of_free_electrons_eV": 4.46, "least_unscreened_plasma_energy_over_polarisations_eV": 4.16, "polarisation_of_plasmon_and_onset": "along c", "lowest_plasmon_eV": 12.16, "interband_onset_eV": null, "reflectance_percent": {"450 nm": 28, "550 nm": 30, "633 nm": 50, "650 nm": 52}, "permittivity_at_633_nm": {"ε1": -3.4, "ε2": 6.1}, "dip_in_reflectance": {"wavelength_nm": 500, "reflectance_percent": 25}, "interband_ε2": {"0.5 eV": 84, "0.75 eV": 32, "1 eV": 13, "1.25 eV": 7.5, "1.5 eV": 6.8, "2 eV": 5.6, "3 eV": 7.6, "5 eV": 8.1}, "plasmonic_quality_−ε1/ε2_at_633_nm": 0.55, "colour_CIELAB": {"L*": 65, "a*": 17, "b*": 9, "C*": 19}, "sunlight_absorbed_by_an_opaque_piece_percent": 41, "daylight_through_a_10_nm_film_percent": 59, "width_of_hyperbolic_range_eV": 0.0, "absorption_of_a_small_sphere_in_water_um2_per_um3": {"400 to 700 nm": 26, "700 to 1350 nm": 9.0}, "mean_interband_ε2_from_800_to_2500_nm": 22}, "structure": {"cell": {"a": 4.736, "b": 14.32, "c": 6.738}, "sites": [["Sc", "4k", 0, 0, 0.2506], ["Sc", "8n", 0, 0.335, 0.2454], ["Cu", "2b", 0.5, 0, 0], ["Au", "2c", 0.5, 0, 0.5], ["Au", "4i", 0, 0.155, 0], ["Au", "4j", 0, 0.1733, 0.5]], "relaxed_in": "r²SCAN", "starting_structure": "a calculated one from the Alexandria database"}, "ground_state": {"method": "r²SCAN", "program": "dft", "energy_above_hull_meV_per_atom": 3, "magnetic_order": "none"}, "notes_on_the_results": {"notes": ["The free electrons' plasma energy is 4.46 eV (4.4 along a, 4.2 along b and 4.8 along c). The plasmon is given for light polarised along c, where the crystal conducts best. That polarisation's ε₁ first rises through zero at 2.27 eV, but with an ε₂ of 5.0 that is too damped to count as a plasmon. With such a loss a zero counts only if its width is under a fifth of its energy, and this one's width is 0.86 eV. The lowest zero that is sharp, or has little loss, is the plasmon at 12.16 eV.", "Up to 8 eV, the mean ε₂ of the transitions between bands has a local peak of 12 at 5.8 eV. For light polarised along c, the ε₂ of the transitions between bands is already over 1 at 0.3 eV, the lowest energy that is looked at, so no onset is given. A clear window, in which it stays under 1 just above the plasmon, is looked for only where the plasmon lies under 5 eV.", "Between 0.5 and 5 eV, a small sphere of it in water absorbs with its most prominent peak at 2.08 eV, where its cross-section for each volume is 38 μm² per μm³ and ε is −2.0 + 5.4i. The sphere's plasmon needs ε₁ near −3.5 and a small ε₂."]}, "run_times": {"this_property": ["r²SCAN single point with independent-particle optics (12 atoms, 270 k-points, 135-point k-mesh for the optics, 189 bands, k·p interpolation between the k-points): 2.5 min on 4 vCPUs (AMD EPYC)."]}}